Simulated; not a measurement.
{"formula": "InGa5As4", "space_group": "R3m", "property": "plasma frequency and Fermi velocity", "method": {"name": "r²SCAN+rVV10", "program": "The DFT code and BoltzTraP2 26.3.1", "known_error": "In our tests on 28 metals, its plasma frequencies missed the measured ones by 13% in the median and were mostly too high, most of all in the magnets Fe and FeSn, at 1.7 and 2.6 times the measured."}, "notes": ["BoltzTraP2 interpolated the bands from 266 irreducible k-points. The sums over the Fermi surface are at 300 K, without spin–orbit coupling. The plasma frequency is Drude's, unscreened. All electrons are taken to have one mean free path λ, which isn't calculated. Correlations that make electrons heavier are left out."], "values": {"plasma_frequency_eV": 2.91, "rms_fermi_velocity_1e5_m_per_s": 10.2, "resistivity_times_mean_free_path_1e-16_ohm_m2": 59.4, "lowest_plasma_frequency_eV": 0.38, "highest_plasma_frequency_eV": 3.55, "resistivity_times_mean_free_path_along_best_axis_1e-16_ohm_m2": 39.8, "resistivity_times_mean_free_path_along_worst_axis_1e-16_ohm_m2": null}, "structure": {"cell": {"a": 3.966, "c": 51.938}, "sites": [["In", "3a", 0, 0, 0], ["Ga", "3a", 0, 0, 0.0508], ["Ga", "3a", 0, 0, 0.24], ["Ga", "3a", 0, 0, 0.4475], ["Ga", "3a", 0, 0, 0.6363], ["Ga", "3a", 0, 0, 0.8437], ["As", "3a", 0, 0, 0.1931], ["As", "3a", 0, 0, 0.4006], ["As", "3a", 0, 0, 0.5897], ["As", "3a", 0, 0, 0.7968]], "relaxed_in": "r²SCAN+rVV10", "starting_structure": "a calculated one from the Materials Project"}, "ground_state": {"method": "r²SCAN+rVV10", "program": "dft", "energy_above_hull_meV_per_atom": 61, "magnetic_order": "none"}, "notes_on_the_results": {"notes": ["The plasma frequency is 3.55 eV in the ab plane and 0.38 along c, with a root mean square of 2.91. On their own k-mesh, these sums have 0.074 states per eV and atom at the Fermi level.", "The resistivity times λ is 39.8 × 10⁻¹⁶ Ω m² in the ab plane and 3400 along c, with a harmonic mean of 59.4. A product of over 999 isn't given as a value, since it is only rough, and the k-mesh's noise can make it far too low."]}, "run_times": {"this_property": ["r²SCAN+rVV10 single point with band energies, 5 runs (10 atoms, 200 k-points): from 11 s (bands at 40 k-points) to 38 s (bands at 266 k-points) on 16 vCPUs (AMD EPYC), summing to 2.0 min.", "BoltzTraP2, band interpolation and Boltzmann transport, 3 runs (10 atoms, 5 bands): from 5 s (132 irreducible k-points) to 8 s (266 irreducible k-points) on 4 vCPUs (AMD EPYC), summing to 19 s.", "Together these used 34 vCPU-minutes."]}}